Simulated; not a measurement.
{"formula": "GdFe3(BO3)4", "space_group": "R32", "property": "the elastic constants, and the bulk, shear and Young's moduli, in a hybrid", "method": {"name": "small strains in a hybrid, starting from the crystal as relaxed in r²SCAN0", "program": "dft", "run_in": "r²SCAN0", "as_run": ["The DFT code strained the relaxed crystal in r²SCAN0. Its stresses aren't corrected for its coarse k-mesh, since we make no such correction for a magnetic insulator."], "by_quantity": ["bulk modulus: r²SCAN0, Hill's mean"], "in_general": "The crystal is strained slightly along each independent direction, in the hybrid that relaxed it and its own magnetic order. Each cell's atoms are relaxed on a coarse k-mesh, and r²SCAN's change of stress on a fine one corrects for that, except in a magnetic or correlated insulator, or where a strain nearly closes r²SCAN's gap. The moduli are Hill's means at 0 K. The DFT code relaxes the crystal and each strained cell's atoms, and gives the stresses. Our own scripts combine them and fit the constants."}, "notes": ["The DFT code strained the relaxed crystal in r²SCAN0. Its stresses aren't corrected for its coarse k-mesh, since we make no such correction for a magnetic insulator."], "structure": {"cell": {"a": 9.517, "c": 7.553}, "sites": [["Gd", "3a", 0, 0, 0], ["Fe", "9d", 0.5496, 0, 0], ["B", "3b", 0, 0, 0.5], ["B", "9e", 0.448, 0, 0.5], ["O", "9e", 0.5916, 0, 0.5], ["O", "9e", 0.856, 0, 0.5], ["O", "18f", 0.0248, 0.2124, 0.1829]], "relaxed_in": "r²SCAN0", "starting_structure": "a measured one from the Crystallography Open Database"}, "values": {"bulk_modulus_in_GPa": 195, "shear_modulus_in_GPa": 65, "Young's_modulus_in_GPa": 175}, "notes_on_the_results": {"notes": ["Elastic constants in GPa (atoms relaxed under strains of about 1%, x along a and y in the plane of a and b): C₁₁ = 364, C₁₂ = 203, C₁₃ = 119, C₃₃ = 231, C₄₄ = 56.1, C₁₄ = 30.6.", "A polycrystal, by Hill's mean: bulk modulus 195 GPa, shear modulus 64.8 GPa, Young's modulus 175 GPa, Poisson's ratio 0.35."]}, "run_times": {"this_calculation": ["r²SCAN0 relaxation in a fixed cell for the elastic constants, 5 runs (40 atoms, 3×3×3 k-mesh, spin-polarised): from 64 s (3 steps) to 3.3 min (6 steps) on 32 vCPUs, summing to 12 min."]}}